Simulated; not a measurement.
{"formula": "NbV4Fe5", "space_group": "P4/mmm", "property": "magnetocrystalline anisotropy and orbital moments", "method": {"name": "r²SCAN with spin–orbit coupling, in the projected form, by second variation, summed by tetrahedra", "program": "dft", "known_error": "On 20 ferromagnetic metals in our tests, given their measured structures and orders, it had the measured easy direction for 16 and the anisotropy constant within a factor of two for 10, but another order can reverse its sign. r²SCAN has no unique form for spins that can tilt. On 60 random magnets with small cells, in the DFT code but with smearing, older PAW data and coarser k-meshes, the spin–orbit part in its multicollinear form, which we trust less, differed from the projected form's by a median of 21%, and had the other sign for 6. In the projected form, second variation came within 10% of self-consistent runs for 56 of the 58 of those that had both."}, "notes": ["The anisotropy is for 0 K, and includes the dipolar energy. We haven't tested the orbital moments against measurements.", "The remaining notes are on the crystal's structure and ground state.", "r²SCAN puts the magnetic metals Cr, Fe and Co too low in energy beside many of their compounds, so one that has been made can seem unstable, most of all where that element is among its competing phases.", "r²SCAN can give a metal moments that are too large, or that the real one lacks, and can choose the wrong order."], "values": {"anisotropy_constant_MJ_per_m3": -0.09, "anisotropy_energy_meV_per_magnetic_atom": -0.0081, "easy_plane_at_right_angles_to": "c", "direction_is_clear_of_the_k_point_error": true, "field_that_turns_it_out_of_the_plane_T": 0.51, "spin_magnetisation_T": 0.44, "orbital_moments_μB": {"spins along c": {"Nb": -0.009, "V1": -0.022, "V2": -0.026, "Fe1": 0.046, "Fe2": 0.047, "Fe3": 0.047}, "spins along a": {"Nb": -0.006, "V1": -0.025, "V2": -0.025, "Fe1": 0.046, "Fe2": 0.049, "Fe3": 0.046}}}, "structure": {"cell": {"a": 2.941, "c": 15.07}, "sites": [["Nb", "1a", 0, 0, 0], ["V", "2g", 0, 0, 0.2068], ["V", "2g", 0, 0, 0.4023], ["Fe", "1d", 0.5, 0.5, 0.5], ["Fe", "2h", 0.5, 0.5, 0.1154], ["Fe", "2h", 0.5, 0.5, 0.3056]], "relaxed_in": "r²SCAN", "starting_structure": "a calculated one from the Alexandria database"}, "ground_state": {"method": "r²SCAN", "program": "dft", "energy_above_hull_meV_per_atom": 79, "magnetic_order": "ferrimagnetic"}, "notes_on_the_results": {"notes": ["In the calculated order, spins are opposed in all of the Fe2–V1 pairs at 2.49 Å and in all of the Fe3–V2 pairs at 2.54 Å. An element's sites are numbered as they come in the structure. The real crystal's pattern can be another.", "Spin–orbit coupling is added to the collinear state by second variation. In r²SCAN the spin moments within atomic spheres are Nb −0.17, V1 −1.27, V2 −1.35, Fe1 2.49, Fe2 2.27, Fe3 2.45 μB. The magnetic atoms are taken to be those of V1, V2, Fe1, Fe2 and Fe3.", "The spins lie in the plane at right angles to c. Along c they cost 0.0081 meV per magnetic atom more, so K = −0.090 MJ/m³, to within about 0.035 from the k-points and how they are summed.", "In meV per magnetic atom, the energy along a less that along c is made of −0.0065 from spin–orbit coupling in second variation with smearing, −0.0012 from removing the smearing and −0.0005 from the dipolar fields between the atoms (without a sample's shape). Half the change in each element's spin–orbit energy is Nb +0.0024, V −0.0040, Fe −0.0045. That splits what two elements cause together equally between them, and would add up to the first part if second order were exact.", "Orbital moments are means over a site's atoms, projected on orthogonalised (Löwdin) atomic orbitals, in second variation, and positive where parallel to the atom's spin.", "As a magnet it has no easy axis, and so no magnetic hardness.", "The dipolar part is summed over the spin density of the run without spin–orbit coupling. It leaves out each atom's field on itself, taking an atom to be all the points that lie nearest to it. With touching spheres as the atoms, it would be −0.0001 meV per magnetic atom, in place of −0.0005.", "In its projected form, r²SCAN sees the spin density only along the direction that is being tested, so a tilt of the spins away from that direction has no exchange field.", "The finest k-mesh has 4,056 points. The directions' energies are summed on it by tetrahedra, which have no smearing but converge more slowly with the k-mesh. The density, the spin and orbital moments and the elements' shares have a Gaussian smearing of 0.1 eV. The PAW data and the cutoff, of 561 eV, are the defaults of the DFT code."]}, "run_times": {"this_property": ["r²SCAN single point (10 atoms, 507 k-points, spin-polarised): 30 s on 4 vCPUs (Intel Xeon).", "NumPy and SciPy, dipolar sum over the spin density: 5 s on 4 vCPUs (Intel Xeon).", "r²SCAN single point with force-theorem magnetic anisotropy, continued from the converged state (10 atoms, 507 k-points, 4,056-point k-mesh for the non-self-consistent bands, spin-polarised): 4.2 min on 4 vCPUs (Intel Xeon).", "Together these used 19 vCPU-minutes."]}}